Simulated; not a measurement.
{"formula": "Sc3CoAl3Sn2", "space_group": "P-62m", "property": "Mössbauer parameters", "of": {"nucleus": "119Sn"}, "method": {"name": "r²SCAN", "program": "dft", "known_error": "In our tests its isomer shifts missed 27 measured ones by 0.12 mm/s on average, and its splittings were typically a quarter off, and too large for tin(II)."}, "notes": ["The parameters are for atoms at rest. Velocities are for the γ ray of 23.87 keV. The splitting has the sign of eQVzz, for the excited level's tabulated quadrupole moment Q of −132 mb (Stone, IAEA, INDC(NDS)-0833, 2021).", "The isomer shift is against CaSnO₃ or SnO₂, from the density at the nucleus by a straight line that is fitted to the measured shifts of 27 sites. How well it ranks similar crystals hasn't been tested.", "Spin–orbit coupling is left out, which can move the gradients at and beside Sn. In our tests it moved some heavy elements' by next to nothing, and Bi's in Bi₂Se₃ by over half.", "The remaining notes are on the crystal's structure and ground state.", "r²SCAN puts the magnetic metals Cr, Fe and Co too low in energy beside many of their compounds, so one that has been made can seem unstable, most of all where that element is among its competing phases."], "values": {"sites": {"Sn": {"isomer_shift_mm_per_s": 1.73, "quadrupole_splitting_mm_per_s": 0.88, "Vzz_1e21_V_per_m2": -10.6, "asymmetry": 0, "Vzz_axis": "along c"}}}, "structure": {"cell": {"a": 6.963, "c": 4.064}, "sites": [["Sc", "3f", 0.3777, 0, 0], ["Co", "1a", 0, 0, 0], ["Al", "3g", 0.7793, 0, 0.5], ["Sn", "2d", "1/3", "2/3", 0.5]], "relaxed_in": "r²SCAN", "starting_structure": "a calculated one from the Alexandria database"}, "ground_state": {"method": "r²SCAN", "program": "dft", "energy_above_hull_meV_per_atom": 39, "magnetic_order": "none"}, "notes_on_the_results": {"notes": ["By Löwdin's projections, Sn's valence shell holds 1.28 s and 3.25 p electrons, of which the p orbital along the axis of Vzz holds 1.22 electrons, and the two across it 1.02 each on average. These counts move charge from anions to cations, so they compare only between sites with like neighbours, and to about 0.03 electron. In our tests an imbalance of under 0.2 electron followed the gradient poorly. In a few test crystals an s electron was worth about +3.6 mm/s of shift, and a p electron −0.4."]}, "run_times": {"this_property": ["r²SCAN single point with electric field gradients (9 atoms, 2,880 k-points): 14 s on 16 vCPUs (AMD EPYC).", "r²SCAN single point with electric field gradients (9 atoms, 1,296 k-points): 49 s on 4 vCPUs (Intel Xeon).", "r²SCAN single point (9 atoms, 588 k-points): 36 s on 4 vCPUs (Intel Xeon).", "Together these used 9.4 vCPU-minutes."]}}